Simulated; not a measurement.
{"formula": "Sr2BiScO6", "space_group": "P2_1/c", "property": "point defect", "of": {"defect": "Sc on Bi's site"}, "method": {"name": "DD-RSH-CAM supercell at one k-point, with the atoms held where r²SCAN left them after a search in PBEsol, and corrected for its size", "program": "VASP 6.6.1, with our DFT code for the band gap and the permittivities, and pydefect 0.10.1 for the correction", "known_error": "This sort of defect wasn't checked systematically, but donors' levels deeper than 0.1 eV were 0.4 eV from measured ones on average, and anion vacancies' 0.2 eV."}, "notes": ["Charges from +4 to −2 were calculated, in a supercell of 80 atoms whose images lie 11.6 Å apart. There, at one mean-value k-point, away from Γ, VASP relaxed 23 defect structures with PBEsol, and then, with r²SCAN, the best at each charge that the defect held. A relaxation stops, often at its first step in the second functional, once it is predicted to gain under 4 meV more in the first or 8 meV in the second, and that gain is counted. One that runs out of steps may have up to 50 meV left. The size correction (after Kumagai and Oba) uses a static permittivity of 19 to 22 by axis.", "Where Sc has a partly filled d or f shell, its levels are less sure, since its structures and spins are r²SCAN's, and a hybrid too can misplace such a shell.", "In our tests on nine oxides of Zn, Cd or main-group metals, DD-RSH-CAM's gap was always wider than the measured one, by 0.7 eV on average. So this gap may be too wide, and levels may lie nearer one edge or both than is given.", "The remaining notes are on the crystal's structure and ground state.", "The gap in r²SCAN is typically 20 to 30% too narrow, by our tests."], "caution": "Some of these results are doubtful; see the notes after them.", "values": {"host_band_gap_eV": 5.01, "stable_charges": null, "transition_levels": [{"charges": "+1/0", "above_valence_band_eV": null, "below_conduction_band_eV": null}, {"charges": "0/-2", "above_valence_band_eV": 2.24, "below_conduction_band_eV": 2.77}]}, "structure": {"cell": {"a": 5.784, "b": 5.827, "c": 10.031, "beta": 125.2}, "sites": [["Sr", "4e", 0.2572, 0.0334, 0.7501], ["Bi", "2a", 0, 0, 0], ["Sc", "2d", 0.5, 0, 0.5], ["O", "4e", 0.1758, 0.0187, 0.2499], ["O", "4e", 0.2512, 0.7135, 0.0391], ["O", "4e", 0.3257, 0.2134, 0.0391]], "relaxed_in": "r²SCAN", "starting_structure": "a calculated one from the Alexandria database"}, "ground_state": {"method": "r²SCAN", "program": "our DFT code", "energy_above_hull_meV_per_atom": 0, "magnetic_order": "none"}, "notes_on_the_results": {"notes": ["VASP then ran DD-RSH-CAM on seven of the defect's structures and on the perfect cell, with the atoms held. Those are the states that were stable in r²SCAN or might become so, and the hybrid hasn't tested any other charge. The valence-band top is the perfect cell's highest level, moved by r²SCAN's step from its k-point to the true top, and the gap of 5.0 eV is DD-RSH-CAM's by our DFT code. These values leave out spin–orbit coupling, which widens the ground state's gap by 0.04 eV. DD-RSH-CAM's share of exact exchange falls from 100% at short range to 23% at long range, which is the inverse of the crystal's electronic permittivity, and is half way between at 0.3 Å.", "The study in r²SCAN has these doubts. At a charge of +3, but for the move of the valence-band top to HSE06's, holes are bound hardly more deeply than in the perfect crystal, if at all, and may lie on the host. So that charge isn't counted. At a charge of +1, but for the move of the valence-band top to HSE06's, holes are bound hardly more deeply than in the perfect crystal, if at all, and may lie on the host. So that charge isn't counted. The closed shell at a charge of +2 came out unstable beside a stable open one, from whose structure it wasn't started. So a lower form or spin of it may have been missed, and its energy and levels aren't settled. By this method a hole also traps itself in the perfect crystal, by 0.48 eV, so no more than the rest of its depth binds it to the defect. Whether a charge more positive than 0 is stable isn't known, since that turns on an energy that this method can't give. The hybrid ran only on its structures, so a level beside a charge of +3, +2 and +1 isn't settled here either.", "A charge of +3 isn't counted, since its last carriers may belong to the host, and stay near the defect only in so small a cell. But it may be a real state of the defect.", "As the Fermi level rises through the gap, the defect's charge seems to go from +3 to +1, then 0, then −2. (+3/+1) isn't settled, and came out 0.91 eV above the valence-band top and 4.10 eV below the conduction-band bottom. It takes more than one electron at once (negative U), and there the charge +2 lies 1.35 eV higher. (+1/0) isn't settled, and came out 1.65 eV above the valence-band top and 3.36 eV below the conduction-band bottom. (0/−2) lies 2.24 eV above the valence-band top and 2.77 eV below the conduction-band bottom. It takes more than one electron at once, but there the charge −1 lies 0.07 eV higher, so near that a negative U isn't shown.", "Counting from the valence-band top, the study from r²SCAN's energies, in HSE06's gap of 3.7 eV, has (+3/+1) at 0.18 eV; (+1/0) at 1.04 eV; (0/−1) unsettled at 1.05 eV; (−1/−2) at 1.33 eV. That puts (+3/+1) 3.52 eV, (+1/0) 2.66 eV and (−1/−2) 2.38 eV below HSE06's conduction-band bottom. That study's energy at a charge of −1 isn't plain r²SCAN's, whose self-interaction tends to spread a carrier. The trapped hole's energy is taken from its orbital, as calculated in the same structure without that carrier. Not all of that study's levels are settled.", "At a charge of −2, it has 6 O at 2.12 Å, where Bi had 6 O at 2.10 Å. At a charge of 0, it has 6 O at 2.00 to 2.17 Å, where Bi had 6 O at 2.10 Å, and one O atom has moved 1.0 Å off its site. At a charge of +1, with one unpaired electron and 72% of the atoms' spin on one O, it has 6 O at 1.98 to 2.16 Å, where Bi had 6 O at 2.10 Å, and one O atom has moved 1.0 Å off its site. At a charge of +3, with three unpaired electrons and 72% of the atoms' spin on four O, it has 6 O at 1.98 to 2.17 Å, where Bi had 6 O at 2.10 Å, and one O atom has moved 1.1 Å off its site.", "At a charge of +3, DD-RSH-CAM leaves a force of 3.4 eV/Å, net of any in the perfect cell, on an atom, so that state might gain up to some tenths of an eV by relaxing. With self-interaction taken out, the study in r²SCAN traps a hole 1.33 eV from the valence-band top, at a charge of −1. Methods can differ by half an eV or more on such a carrier, even on one structure.", "Each charge's spin was chosen in PBEsol, at a k-point that splits degenerate levels, so a higher one may be the true one. This Sc has no valence electron left to give once the defect's charge is −2, so at 0 the further holes are on the host's atoms, some of which may have formed a new bond. Only the nearest neighbours are listed, so longer bonds may be left out."]}, "run_times": {"this_property": ["Our DFT code, r²SCAN DFPT permittivity and Born charges with their ground state (20 atoms, 60 k-points, 144-point k-mesh for the field's response in a reduced basis): 3.9 min on 16 vCPUs (Intel Xeon).", "Our DFT code, RPA@r²SCAN dielectric matrix at one q-point with its ground state (20 atoms, 2 k-points, 1,152 empty bands, 150 eV screening cutoff): 18 s on 16 vCPUs (AMD EPYC).", "Our DFT code, DD-RSH-CAM single point (20 atoms, 36 k-points): 54 s on 16 vCPUs (AMD EPYC).", "Our DFT code, DD-RSH-CAM's screened stand-in single point with band energies (20 atoms, 36 k-points, bands at 5 k-points): 2.0 min on 16 vCPUs (AMD EPYC).", "Our DFT code, r²SCAN single point (20 atoms, 36 k-points): 10 s on 4 vCPUs (Intel Xeon).", "Our DFT code, HSE06 single point with band energies (20 atoms, 36 k-points, bands at 5 k-points): 91 s on 16 vCPUs (Intel Xeon).", "Our DFT code, r²SCAN single point with band energies (20 atoms, 64 k-points, bands at 4 k-points): 52 s on 4 vCPUs (Intel Xeon).", "Our DFT code, r²SCAN DFPT Γ-point phonons, permittivity and Born charges with their ground state (20 atoms, 60 k-points, 144-point k-mesh for the field's response in a reduced basis): 12 min on 16 vCPUs (Intel Xeon).", "pydefect, finite-size charge corrections, 38 runs: 2 to 3 s each on 4 vCPUs, summing to 89 s.", "Its runs, timed or not, include those on the perfect crystal, and the semilocal search for the defect's structures."]}}